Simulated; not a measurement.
{"formula": "SrLaNiTaO6", "space_group": "Cm", "property": "magnetic ground state among collinear orders", "method": {"name": "r²SCAN+U (U = 2.4 eV on Ni)", "program": "dft", "known_error": "On oxides and halides with a U in our tests, it told rightly whether a magnet has a net moment or is an antiferromagnet in 158 of 184, missed measured ordered moments by 0.3 μB on average, and gave an order to 10 of 11 that really have none. Its competing phases and elements may have used any of our builds. Put on one zero, their energies agreed within 0.13 meV per atom in nine of ten, but about one magnetic run in fifty ended in another state."}, "notes": ["The moments are spins alone, and a site's is that within a sphere whose radius is about 0.4 of its atom's shortest bond.", "A label such as Ni1 counts that element's sites, in the structure's order.", "The values with spin–orbit coupling rest on a further run, with no atom moved and the spins started along c. All the others leave it out.", "In our tests on oxides of divalent Mn or Ni, the gap in r²SCAN with a U was mostly too narrow, by up to 1.8 eV."], "caution": "Some of these results are doubtful; see the notes after them.", "values": {"magnetic_order": "ferrimagnetic", "kind_of_order_is_decided_in_this_method": true, "net_moment_μB_per_formula_unit": 0.4, "magnetisation_T": 0.037, "site_moments_μB": {"Ni1": 1.71, "Ni2": -1.66, "Ni3": 1.71, "Ni4": 1.65, "Ni5": -1.67, "O1": 0.04, "O2": 0.04, "O3": -0.04, "O4": -0.03, "O7": 0.04, "O8": 0.03, "O11": 0.03, "O13": 0.03, "O14": 0.03, "O16": 0.03, "O17": -0.03, "O19": -0.03}, "with_spin_orbit": {"sizes_of_spin_moments_μB": {"Ni": 1.68}, "net_spin_moment_μB_per_formula_unit": 0.4}, "without_it_on_the_same_k_points": {"sizes_of_spin_moments_μB": {"Ni": 1.68}, "net_spin_moment_μB_per_formula_unit": 0.4}, "list_of_orders": [{"order": "the ground state's order (spins opposed in all of the Ni4–Ni5 pairs at 3.96 Å, all at 3.98 Å, all of the Ni2–Ni4 pairs at 4.02 Å, all of the Ni2–Ni3 pairs at 5.58 Å, all of the Ni1–Ni5 pairs at 5.64 Å and none of the Ni1–Ni3 pairs at 5.65 Å)", "energy_meV_per_magnetic_atom": -35}, {"order": "spins opposed in all of the Ni4–Ni5 pairs at 3.96 Å, all at 3.98 Å, all of the Ni2–Ni4 pairs at 4.02 Å, none of the Ni2–Ni3 pairs at 5.58 Å, all of the Ni1–Ni5 pairs at 5.64 Å and all of the Ni1–Ni3 pairs at 5.65 Å", "energy_meV_per_magnetic_atom": -35}, {"order": "spins opposed in all of the Ni4–Ni5 pairs at 3.96 Å, all at 3.98 Å, all of the Ni2–Ni4 pairs at 4.02 Å, all of the Ni2–Ni3 pairs at 5.58 Å, all of the Ni1–Ni5 pairs at 5.64 Å and all of the Ni1–Ni3 pairs at 5.65 Å", "energy_meV_per_magnetic_atom": -35}, {"order": "parallel spins", "energy_meV_per_magnetic_atom": 0}]}, "structure": {"cell": {"a": 29.413, "b": 5.608, "c": 7.937, "beta": 105.64}, "sites": [["Sr", "2a", 0, 0, 0], ["Sr", "2a", 0.0009, 0, 0.5164], ["Sr", "2a", 0.2017, 0, 0.7101], ["Sr", "2a", 0.605, 0, 0.1015], ["Sr", "2a", 0.608, 0, 0.6232], ["La", "2a", 0.204, 0, 0.206], ["La", "2a", 0.3989, 0, 0.9174], ["La", "2a", 0.4032, 0, 0.4054], ["La", "2a", 0.8074, 0, 0.3055], ["La", "2a", 0.8131, 0, 0.8381], ["Ni", "2a", 0.1029, 0, 0.8593], ["Ni", "2a", 0.3035, 0, 0.0621], ["Ni", "2a", 0.7047, 0, 0.4602], ["Ni", "2a", 0.9046, 0, 0.1617], ["Ni", "2a", 0.9039, 0, 0.6607], ["Ta", "2a", 0.1061, 0, 0.3665], ["Ta", "2a", 0.3016, 0, 0.5631], ["Ta", "2a", 0.5042, 0, 0.2629], ["Ta", "2a", 0.5043, 0, 0.7606], ["Ta", "2a", 0.7044, 0, 0.9601], ["O", "2a", 0.0894, 0, 0.5863], ["O", "2a", 0.1185, 0, 0.1314], ["O", "2a", 0.2886, 0, 0.7891], ["O", "2a", 0.3211, 0, 0.3375], ["O", "2a", 0.4886, 0, 0.9956], ["O", "2a", 0.519, 0, 0.5219], ["O", "2a", 0.6906, 0, 0.1921], ["O", "2a", 0.7223, 0, 0.738], ["O", "2a", 0.8876, 0, 0.3955], ["O", "2a", 0.915, 0, 0.9212], ["O", "4b", 0.0511, 0.2538, 0.84], ["O", "4b", 0.0532, 0.2512, 0.2688], ["O", "4b", 0.1526, 0.2458, 0.4434], ["O", "4b", 0.1565, 0.2514, 0.8816], ["O", "4b", 0.2537, 0.2543, 0.0609], ["O", "4b", 0.2548, 0.2442, 0.4593], ["O", "4b", 0.3514, 0.2441, 0.653], ["O", "4b", 0.3539, 0.2452, 0.0709], ["O", "4b", 0.454, 0.236, 0.6673], ["O", "4b", 0.456, 0.2381, 0.2514]], "relaxed_in": "r²SCAN+U (U = 2.4 eV on Ni)", "starting_structure": "a calculated one from the Materials Project"}, "ground_state": {"method": "r²SCAN+U", "program": "dft", "energy_above_hull_meV_per_atom": 16}, "notes_on_the_results": {"notes": ["By their coarse meshes of k-points, the list's energies can be several meV off.", "Learned potentials relaxed some other structures of this formula and put them higher, and DFT didn't calculate them, so one may still be lower.", "Spins are opposed in all of the Ni4–Ni5 pairs at 3.97 Å and in all of the Ni2–Ni4 pairs at 4.01 Å. The pairs that O bridges at over 140° are Ni–O–Ni at 3.97 Å (153 to 163°) and 4.01 Å (162°), all opposed.", "This is the lowest state found from 42 collinear starts. The list's distances and energies, per Ni, are from rougher runs with fewer k-points, on the structure relaxed from parallel spins. With the two compared states relaxed and with the full k-points, this state lies 37 meV per Ni below parallel spins. The list leaves out further states, from −34 up."]}}